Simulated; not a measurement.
{"formula": "C16H26Cu2N4O12", "space_group": "P-1", "property": "surface energy and band edges", "of": {"face": "(0 1 0)", "terminations": ["H (out of H2O), with 2 H (out of 6 H) at 0.54 Å, C at 0.83 Å, H (out of H2O) at 1.06 Å, H at 1.36 Å, C at 1.50 Å, H (out of HO) at 1.83 Å, C at 2.02 Å and CO2 at 2.49 Å beneath it as cut", "H, with O (out of HO) at 0.43 Å, 2 H at 0.54 Å, HO (out of H2O) at 1.07 Å, 4 H (out of 6 H) at 1.63 Å, C at 1.90 Å, HO (out of H2O) at 2.18 Å and H at 2.43 Å beneath it as cut"]}, "method": {"name": "r²SCAN+rVV10 on a slab, with HSE06 for the band edges that are marked so", "program": "dft", "known_error": "Magnets with a gap are untested, and on ten faces of other crystals ionisation energies were on average 0.8 eV too low in r²SCAN and 0.4 eV off in HSE06, and up to 1.7 and 1.1 too low."}, "notes": ["The slab was started in the crystal's magnetic order, and no other was tried at the face.", "Layers, chains or molecules can stay where the learned potential left them, with forces under the limit, so the outer atoms' moves are unsure.", "The moments are sizes, for each element's outermost atoms, however deep those lie. Each is within a sphere whose radius is about 0.4 of its atom's shortest bond, so a change in that bond at the face changes the value by that alone.", "The cut isn't flat, but goes round some atoms.", "The cut breaks only hydrogen bonds, 2.6 H···O (1.91 to 2.09 Å) per nm², for the two new faces together.", "The slab's two sides differ, so its energy and stress are their means, and any pair of numbers is in the order of the terminations.", "The slab's atoms weren't shaken in DFT, so any distortion that orders the orbitals at the face may have been missed. In our tests with a U on six faces whose ions have a choice of orbitals, shaking lowered two surface energies, by 12 and 23%.", "The slab is bare and stoichiometric. A learned potential (PET-OMat) chose its cut and starting positions, from which r²SCAN+rVV10 relaxed it, with its middle held. A reconstruction may have been missed.", "The remaining notes are on the crystal's structure and ground state.", "r²SCAN binds monovalent Cu in oxides too weakly against divalent Cu and the metal, by about 0.1 eV for each Cu atom in our test against measurement. So it makes Cu₂O unstable against CuO and Cu, though the real one is stable.", "Without a U, the gap in r²SCAN+rVV10 of a compound with moments on an open d shell can be several times too narrow.", "r²SCAN+rVV10 can choose the wrong magnetic order, or give one to a crystal that really has none."], "caution": "Some of these results are doubtful; see the notes after them.", "values": {"mean_surface_energy_J_per_m2": 0.16, "ionisation_energy_eV": [4.79, 5.14], "electron_affinity_eV": [3.49, 3.84], "ionisation_energy_hse06_eV": [6.31, 6.65], "electron_affinity_hse06_eV": [2.73, 3.07], "mean_tensile_surface_stress_averaged_over_directions_N_per_m": 0.1, "outer_atoms_move_out_from_slab_middle_A": [{"H": 0.07}, {"H": 0.14}], "moment_within_spheres_of_topmost_atoms_μB": [{"Cu": 0.67}, {"Cu": 0.67}], "their_moment_within_spheres_in_the_crystal_μB": [{"Cu": 0.67}, {"Cu": 0.67}]}, "structure": {"cell": {"a": 7.106, "b": 7.856, "c": 10.83, "alpha": 77.81, "beta": 81.44, "gamma": 64.7}, "sites": [["N", "2i", 0.1314, 0.0824, 0.3478], ["N", "2i", 0.2423, 1.0107, 0.2463], ["H", "2i", 0.0141, 0.5811, 0.8502], ["H", "2i", 0.0254, 0.505, 0.7036], ["H", "2i", 0.1273, 0.1414, 0.5211], ["H", "2i", 0.1762, 0.6547, 0.3335], ["H", "2i", 0.253, 0.4298, 0.7861], ["H", "2i", 0.2551, 0.7346, 0.6711], ["H", "2i", 0.2895, 0.6613, 0.5422], ["H", "2i", 0.271, 0.1346, 0.6706], ["H", "2i", 0.3214, 0.3871, 0.071], ["H", "2i", 0.3763, 0.4934, 0.3935], ["H", "2i", 0.4017, 0.3192, 0.2295], ["H", "2i", 0.4525, 0.5024, 0.1284], ["H", "2i", 0.4751, 0.1161, 0.8462], ["Cu", "2i", 0.0829, 1.0101, 0.0927], ["C", "2i", 0.052, 0.2932, 0.8708], ["C", "2i", 0.0863, 0.463, 0.7968], ["C", "2i", 0.2305, 0.0788, 0.4432], ["C", "2i", 0.3511, 0.775, 0.9125], ["C", "2i", 0.4493, 0.9358, 0.2412], ["C", "2i", 0.4489, 1.0011, 0.4455], ["C", "2i", 0.4414, 0.3672, 0.1312], ["C", "2i", 0.4395, 0.0731, 0.6608], ["O", "2i", 0.0327, 0.7831, 0.1828], ["O", "2i", 0.1122, 0.2339, 0.9818], ["O", "2i", 0.1976, 0.8223, 0.847], ["O", "2i", 0.2332, 0.5825, 0.4138], ["O", "2i", 0.3423, 0.8372, 0.0127], ["O", "2i", 0.3613, 0.6736, 0.6082]], "relaxed_in": "r²SCAN+rVV10", "starting_structure": "a measured one from the Crystallography Open Database", "slab": {"atoms": 180, "thickness_A": 21.0, "surface_cell": {"a": 7.11, "b": 10.83, "gamma": 98.6}}}, "ground_state": {"method": "r²SCAN+rVV10", "program": "dft", "energy_above_hull_meV_per_atom": 198, "magnetic_order": "antiferromagnetic"}, "notes_on_the_results": {"notes": ["Relaxing moves H atoms by up to 2.2 Å, so the values are of a face that has rearranged, and may no longer end as it was cut.", "Another cut of this face gives 0.18 J/m².", "The remaining notes are on the crystal's structure and ground state.", "Its volume ends 8% smaller than in the measured structure from which it began. The calculation leaves out thermal and zero-point expansion."]}, "run_times": {"this_property": ["The learned potential PET-OMat, first guess at the structure, which DFT may not use (60 atoms): 44 s on 4 vCPUs (AMD EPYC).", "The learned potential PET-OMat, screening and relaxations of candidate slabs, 6 runs: from 9 s (at most 96 atoms) to 22 min (at most 200 atoms, 13 faces) on 16 vCPUs, summing to 33 min.", "r²SCAN+rVV10 relaxation in a fixed cell, 8 runs (spin-polarised, cell with vacuum): from 2.4 min (120 atoms, 9 k-points, 13 steps) to 7.9 min (180 atoms, 6 k-points, 10 steps) on 16 vCPUs, summing to 40 min.", "r²SCAN+rVV10 single point, 17 runs (spin-polarised): from 28 s (120 atoms, 4 k-points, cell with vacuum) to 2.9 min (180 atoms, 6 k-points, cell with vacuum) on 16 vCPUs, summing to 19 min.", "r²SCAN+rVV10 single point with band energies, 5 runs (spin-polarised): from 21 s (60 atoms, 18 k-points, bands at 1 k-point) to 3.7 min (180 atoms, 9 k-points, bands at 20 k-points, cell with vacuum) on 16 vCPUs (AMD EPYC), summing to 14 min.", "HSE06 single point with band energies (60 atoms, 18 k-points, bands at 5 k-points, spin-polarised): 83 s on 32 vCPUs (Intel Xeon).", "HSE06 single point, 4 runs (120 atoms, spin-polarised, cell with vacuum): from 2.7 min to 3.3 min (both of those: 4 k-points) on 16 vCPUs (AMD EPYC), summing to 12 min.", "Together these used 32 vCPU-hours.", "These runs were for 4 cuts of its faces together."]}}